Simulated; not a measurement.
{"formula": "KNd(SO4)2·H2O", "space_group": "P2_1/c", "property": "point defect", "of": {"defect": "interstitial H"}, "method": {"name": "r²SCAN supercell at one k-point, searched from several starting structures in PBEsol, corrected for its size, and set against HSE06's band edges", "program": "VASP 6.6.1, with our DFT code for the band edges and the permittivity, and pydefect 0.10.1 for the correction"}, "notes": ["Charges from +1 to −1 were calculated, in a supercell of 120 atoms whose images lie 10.5 Å apart. There, at one mean-value k-point, away from Γ, VASP relaxed eleven defect structures with PBEsol, and then, with r²SCAN, the best at each charge that the defect held. A relaxation stops, often at its first step in the second functional, once it is predicted to gain under 4 meV more in the first or 8 meV in the second, and that gain is counted. One that runs out of steps may have up to 50 meV left. The size correction (after Kumagai and Oba) uses a static permittivity of 6.6 to 8.0 by axis.", "Only its likeliest places were calculated, so a lower one may have been missed. Only the nearest neighbours are listed, so longer bonds may be left out.", "The remaining notes are on the crystal's structure and ground state.", "Nd is calculated as trivalent, with its 4f electrons held in the core, so their moment and levels are left out. Its PAW file is pslibrary's, regenerated with an added f projector that was set by agreement with VASP.", "The gap in r²SCAN is usually too narrow, but the 4f levels that are left out, above all Pr's and Tb's, can really lie inside a wide gap, and make the real one narrower still."], "caution": "Some of these results are doubtful; see the notes after them.", "values": {"stable_charges": null, "transition_levels": null, "formation_energy_with_fermi_level_at_valence_band_top_eV": null, "formation_energy_with_fermi_level_in_mid_gap_eV": null}, "structure": {"cell": {"a": 10.061, "b": 8.497, "c": 10.285, "beta": 118.18}, "sites": [["K", "4e", 0.2149, 0.1845, 0.1907], ["Nd", "4e", 0.2653, 0.6602, 0.0363], ["H", "4e", 0.2734, 0.5147, 0.4254], ["H", "4e", 0.4015, 0.4937, 0.5868], ["S", "4e", 0.0467, 0.6313, 0.1771], ["S", "4e", 0.4822, 0.687, 0.8923], ["O", "4e", 0.0483, 0.746, 0.0688], ["O", "4e", 0.0668, 0.7112, 0.3122], ["O", "4e", 0.0994, 0.049, 0.3868], ["O", "4e", 0.1743, 0.5211, 0.2113], ["O", "4e", 0.3027, 0.5412, 0.5278], ["O", "4e", 0.3329, 0.6082, 0.8333], ["O", "4e", 0.4036, 0.0831, 0.6128], ["O", "4e", 0.4671, 0.6742, 0.2983], ["O", "4e", 0.4755, 0.2634, 0.9555]], "relaxed_in": "r²SCAN", "starting_structure": "a calculated one from the Materials Project"}, "ground_state": {"method": "r²SCAN", "program": "our DFT code", "energy_above_hull_meV_per_atom": 2, "magnetic_order_without_4f_moments": "none"}, "notes_on_the_results": {"notes": ["The band edges are HSE06's, by our DFT code, 7.5 eV apart. Aligned by the mean electrostatic potential, HSE06's valence-band top lies 0.83 eV below r²SCAN's, and its conduction-band bottom 0.33 eV above r²SCAN's, whose gap is 6.37 eV with the supercell's settings. The 4f electrons of Nd are held in the core, so any band edge, level or trapping that they would bring is left out. Unless it is said below, a deep level stays put while those edges move, so its depth changes by that edge's shift.", "The defect's levels aren't settled, since at a charge of 0 a run didn't finish or didn't settle.", "The study goes on without counting those runs of the defect, so none of the numbers below is settled. As the Fermi level rises through the gap, the defect's charge goes from +1 to −1. (+1/−1) lies 4.22 eV above the valence-band top and 3.31 eV below the conduction-band bottom. It takes more than one electron at once (negative U), and there the charge 0 lies 0.66 eV higher. A missing state could only deepen the donor and acceptor levels.", "At a charge of +1, it has 1 O at 1.06 Å. At a charge of −1, it has 1 O at 0.97 Å, and one O atom has moved 1.2 Å off its site.", "Formation energy, not settled: 1.75 eV with the Fermi level in mid-gap (−2.02 eV at the valence-band top and −1.11 eV at the conduction-band bottom), under the conditions of growth that favour the defect most, with a chemical potential, counted from the element at 0 K, of −0.71 eV for H, in equilibrium with H₂ gas at 1000 K and 1 bar. Under the conditions that favour it least, it costs 0.31 eV more. Where the energy is below zero, the defect would form until it had moved the Fermi level. These energies put the crystal 2 meV per atom above its competing phases of other formulas, which is within the functional's error, so it is taken as level with them, which narrows the chemical potentials' range or fixes them. From H₂ gas at 1000 K and 1 bar, whatever else that would form, H⁺ costs −2.02 eV with the Fermi level at the valence-band top.", "At a charge of 0 at least one starting structure didn't settle, or rearranged the whole cell, and is left out. In r²SCAN the lowest state at a charge of −1 came from the proton's own structure, and lies 0.86 eV below the best from the other starting structures. From +1 to that state the H stays bonded to O, and one S–O bond lengthens from 1.59 to 2.71 Å."], "on_the_method": {"known_error": "This sort of defect wasn't checked systematically, but donors' levels deeper than 0.1 eV were 0.4 eV from measured ones on average, and anion vacancies' 0.6 eV; formation energies were 0.5 eV off for Schottky and Frenkel pairs, nearly all in halides, and a like calculation of neutral oxygen vacancies was 0.8 eV off."}}, "run_times": {"this_property": ["Our DFT code, r²SCAN single point (60 atoms, 16 k-points): 17 s on 16 vCPUs (Intel Xeon).", "Our DFT code, HSE06 single point (60 atoms, 8 k-points): 2.2 min on 32 vCPUs (AMD EPYC).", "Our DFT code, r²SCAN single point with band energies (60 atoms, 36 k-points, bands at 4 k-points): 14 s on 16 vCPUs (AMD EPYC).", "Our DFT code, r²SCAN DFPT Γ-point phonons, permittivity and Born charges with their ground state (60 atoms, 16 k-points): 63 min on 16 vCPUs (AMD EPYC).", "pydefect, finite-size charge corrections, 12 runs: 2 to 4 s each on 4 vCPUs, summing to 31 s.", "Its runs, timed or not, include those on the perfect crystal, and any on an element, but not those behind its hull of competing phases."]}}